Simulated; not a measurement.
{"formula": "CsLaMgSe3", "space_group": "Cmcm", "property": "electric field gradients and quadrupole couplings", "method": {"name": "r²SCAN+rVV10", "program": "dft", "known_error": "In our tests on 74 crystals, 83 quadrupole couplings of various elements lay typically 10% from the measured ones, and within 25% four times in five, though small ones can be far off."}, "notes": ["The gradients are for atoms at rest. Vzz is the tensor's principal value of largest size. A coupling is the size of eQVzz/h, for the isotope's tabulated quadrupole moment Q (Stone, IAEA, INDC(NDS)-0833, 2021). A site's number counts its element's sites in the structure's order.", "The remaining notes are on the crystal's structure and ground state.", "The gap in r²SCAN+rVV10 is typically 20 to 30% too narrow, by our tests."], "structure": {"cell": {"a": 4.419, "b": 15.62, "c": 11.677}, "sites": [["Cs", "4c", 0, 0.2602, 0.25], ["La", "4a", 0, 0, 0], ["Mg", "4c", 0, 0.5399, 0.25], ["Se", "4c", 0, 0.9468, 0.25], ["Se", "8f", 0, 0.3778, 0.5629]], "relaxed_in": "r²SCAN+rVV10", "starting_structure": "a calculated one from the Alexandria database"}, "values": {"sites": {"Cs": {"Vzz_1e21_V_per_m2": 2.82, "asymmetry": 0.01, "isotope": "133Cs", "quadrupole_coupling_size_MHz": 0.234, "highest_NQR_line_MHz": 0.05}, "La": {"Vzz_1e21_V_per_m2": 7.5, "asymmetry": 0.4, "Vzz_axis": "at 76° to its shortest bond (to Se)", "isotope": "139La", "quadrupole_coupling_size_MHz": 37.4, "highest_NQR_line_MHz": 7.87}, "Mg": {"Vzz_1e21_V_per_m2": -1.41, "asymmetry": 0.24, "isotope": "25Mg", "quadrupole_coupling_size_MHz": 6.79, "highest_NQR_line_MHz": 2.01}, "Se1": {"Vzz_1e21_V_per_m2": 7.07, "asymmetry": 0.5}, "Se2": {"Vzz_1e21_V_per_m2": 8.02, "asymmetry": 0.16}}}, "ground_state": {"method": "r²SCAN+rVV10", "program": "dft", "energy_above_hull_meV_per_atom": 24, "magnetic_order": "none"}, "run_times": {"this_property": ["r²SCAN+rVV10 single point with electric field gradients (12 atoms, 120 k-points): 28 s on 4 vCPUs (AMD EPYC)."]}}